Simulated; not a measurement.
{"formula": "MgFe2O4", "space_group": "Fd-3m", "property": "lattice thermal conductivity", "of": {"temperature_K": 600}, "method": {"name": "the phonons' Boltzmann equation with three-phonon, four-phonon and isotope scattering but none by spins, and wave-like tunnelling between branches, on forces from r²SCAN+U", "program": "The DFT code, phono3py 4.13 and FourPhonon 1.3, with our own scripts for the force constants", "known_error": "In our test of r²SCAN near 300 K on 7 crystals with such strongly damped phonons, it was typically a factor of 1.4 from the measured value, and mostly too low. None of those was a metal or a magnet, or held hydrogen."}, "notes": ["The crystal is taken as perfectly ordered, and any mixing of its elements on one kind of site, as in a solid solution, would usually lower the conductivity, and greatly if their masses differ widely.", "The conductivity is a mean over directions, for the perfect lattice as it is at 0 K, whether or not that survives to this temperature.", "The force constants were fitted to the forces in 22 randomly displaced supercells, with Born charges found by perturbation theory with PBEsol+U, on the crystal as relaxed in that, with a U of 3.5 eV on Fe.", "The strongest bonds set the cubic forces' share, which says little of a loosely held atom.", "The carriers' medians are weighted by the heat that each mode carries, and that of the free path needn't be the product of the other two. These medians follow whichever modes still carry the heat, so more scattering can raise them.", "Branches are counted from the lowest at each wavevector.", "The phonons' mesh has 729 wavevectors, and a listed mode's share of the heat is that of all its equivalent wavevectors together. The modes nearest Γ also stand for the longer waves that the mesh misses, so their shares, and those of the lowest frequencies, depend on the mesh.", "Tunnelling between branches is in the conductivity, and is left out of the shares of the heat and of the medians.", "The grains' walls are taken to scatter every phonon.", "The heat capacity and the diffusivity too are the vibrations' alone.", "Wavevectors q are in the reciprocal axes of the conventional cell.", "The remaining notes are on the crystal's structure and ground state.", "A real form can lie above another if it is made at high pressure or temperature. DFT can also misrank two forms, as r²SCAN puts rutile above anatase, and hcp Co above bcc.", "In our tests on oxides, the gap in r²SCAN with a U missed measured ones by 0.5 eV on average, and was about as often too wide as too narrow.", "r²SCAN+U can choose the wrong magnetic order, or give one to a crystal that really has none."], "caution": "Some of these results are doubtful; see the notes after them.", "values": {"conductivity_W_per_m_K": 9.5, "isotopically_pure_conductivity_W_per_m_K": 9.5, "conductivity_in_100_nm_grains_W_per_m_K": 5.8, "frequency_below_which_heat_is_carried_in_100_nm_grains_cm-1": {"50%": 97, "90%": 276}, "percent_of_heat_by_the_lowest_three_branches_in_100_nm_grains": 77, "lattice_thermal_diffusivity_mm2_per_s": 2.7, "isochoric_heat_capacity_MJ_per_m3_K": 3.54, "heat_carriers": {"median_free_path_nm": 59, "median_speed_km_per_s": 4.2, "median_lifetime_ps": 14, "percent_of_heat_capacity_that_carries_half_the_heat": 0.4}, "frequency_below_which_heat_is_carried_cm-1": {"50%": 64, "90%": 188}, "percent_of_heat_by_frequency_cm-1": {"0 to 50": 18, "50 to 100": 52, "100 to 150": 17, "150 to 200": 5, "200 to 250": 2, "250 to 300": 2, "over 300": 5}, "percent_of_heat_by_branch": {"1": 27, "2": 35, "3": 24, "4": 1, "5": 0, "6": 3, "7 to 42": 10}, "modes_that_carry_the_most_heat": [{"branch": 3, "at": "q = (1/9, 1/9, 1/9)", "equivalent_wavevectors": 8, "frequency_cm-1": 63, "speed_km_per_s": 8.2, "lifetime_ps": 28, "percent_of_heat": 11.6}, {"branch": 1, "at": "q = (2/9, 0, 0)", "equivalent_wavevectors": 6, "frequency_cm-1": 41, "speed_km_per_s": 4.6, "lifetime_ps": 56, "percent_of_heat": 5.2}, {"branch": 2, "at": "q = (2/9, 0, 0)", "equivalent_wavevectors": 6, "frequency_cm-1": 41, "speed_km_per_s": 4.6, "lifetime_ps": 56, "percent_of_heat": 5.2}, {"branch": 2, "at": "q = (2/9, 2/9, 0)", "equivalent_wavevectors": 12, "frequency_cm-1": 59, "speed_km_per_s": 4.6, "lifetime_ps": 33, "percent_of_heat": 5.1}, {"branch": 2, "at": "q = (1/3, 1/9, 1/9)", "equivalent_wavevectors": 24, "frequency_cm-1": 64, "speed_km_per_s": 4.1, "lifetime_ps": 21, "percent_of_heat": 4.7}, {"branch": 1, "at": "q = (1/3, 1/9, 1/9)", "equivalent_wavevectors": 24, "frequency_cm-1": 59, "speed_km_per_s": 4.4, "lifetime_ps": 17, "percent_of_heat": 4.5}, {"branch": 3, "at": "q = (2/9, 0, 0)", "equivalent_wavevectors": 6, "frequency_cm-1": 64, "speed_km_per_s": 7.3, "lifetime_ps": 18, "percent_of_heat": 4.2}, {"branch": 2, "at": "q = (1/9, 1/9, 1/9)", "equivalent_wavevectors": 8, "frequency_cm-1": 29, "speed_km_per_s": 3.8, "lifetime_ps": 37, "percent_of_heat": 3.3}], "heat_capacity_weighted_anharmonic_linewidth_percent_of_frequency": 4.0, "cubic_forces_at_classical_thermal_displacements_percent_of_harmonic": 23, "four_phonon_percent_of_heat_carrying_phonons_scattering": 10, "tunnelling_percent_of_conductivity": 9}, "structure": {"origin_choice": 2, "cell": {"a": 8.468}, "sites": [["Mg", "8a", 0.125, 0.125, 0.125], ["Fe", "16d", 0.5, 0.5, 0.5], ["O", "32e", 0.26, 0.26, 0.26]], "relaxed_in": "r²SCAN+U (U = 2.5 eV on Fe)", "starting_structure": "a calculated one from the Materials Project"}, "ground_state": {"method": "r²SCAN+U", "program": "dft", "energy_above_hull_meV_per_atom": 44, "magnetic_order": "antiferromagnetic"}, "notes_on_the_results": {"notes": ["The forces are those of the antiferromagnetic state that was calculated, at 0 K. Its spins then have less symmetry than the crystal, so the fit averages the force constants over their domains, and misses the harmonic forces by 3.6%. Heat that the spins carry is left out, and so is their scattering of phonons. That scattering would lower the lattice's part, above all where the spins are disordered. In our test at 300 K, MnF₂, MnO and MnTe, and NiO and Fe₂O₃ with a U, came out at 0.7 to 1.4 times their measured conductivities, but Cr₂O₃ at 3.4 times.", "The conductivity would be 11% higher without four-phonon scattering, and unchanged in the relaxation-time approximation.", "Our own correction for the longest sound waves, which phono3py's mesh samples poorly, gives 15% of the conductivity.", "Tunnelling isn't calculated again for the mean values without four-phonon scattering, with one isotope of each element and in grains, but is held at 0.81 W/(m K).", "By the fitted force constants, the lowest optical mode at Γ is 131 cm⁻¹, with 93% of its kinetic energy on Fe; and the lowest mode of the waves that double the cell, at L, is 100 cm⁻¹, moving the atoms mostly across the wavevector, with 70% of its kinetic energy on Fe and 25% on O.", "At 600 K its phonons are strongly damped. Heat then also shifts their frequencies, which is left out, and can change the value by a third or more.", "A separate calculation of its harmonic spectrum, by frozen waves, found no imaginary mode at its own wavevectors.", "The remaining notes are on the crystal's structure and ground state.", "The crystal lies 44 meV per atom above another structure of this formula, one from the Materials Project in space group P4_122."]}, "run_times": {"this_property": ["Drawing of randomly displaced supercells: 1 s on 4 vCPUs (AMD EPYC).", "r²SCAN+U single point, 26 runs (spin-polarised): from 28 s (84 atoms, 2×2×2 k-mesh) to 3.6 min (140 atoms, 12 k-points) on 16 vCPUs (AMD EPYC), summing to 30 min.", "PBEsol+U single point (28 atoms, 36 k-points, spin-polarised): 21 s on 4 vCPUs (AMD EPYC).", "PBEsol+U single point (28 atoms, 150 k-points, spin-polarised): 21 s on 16 vCPUs (AMD EPYC).", "PBEsol+U relaxation (28 atoms, 36 k-points, spin-polarised, 4 steps): 12 s on 16 vCPUs (AMD EPYC).", "PBEsol+U single point with band energies, 2 runs (28 atoms, 150 k-points, spin-polarised): 19 s (bands at 6 k-points) and 43 s (bands at 64 k-points) on 16 vCPUs (AMD EPYC).", "PBEsol+U DFPT permittivity and Born charges with their ground state (28 atoms, 72 k-points, 96-point k-mesh for the field's response in a reduced basis, spin-polarised): 7.1 min on 16 vCPUs (AMD EPYC).", "phono3py and FourPhonon, phonon Boltzmann transport with three-phonon scattering and randomly sampled four-phonon processes, after a fit of force constants to given forces (14 atoms, 729 three-phonon q-points): 85 s on 16 vCPUs (AMD EPYC).", "Together these used 11 vCPU-hours."]}}